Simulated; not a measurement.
{"material": "amorphous Ti₅₁Zr₂₄Nb₂₀La₅ oxide", "family": "optical oxide films and glasses", "design": {"base": "Ti", "second": "La", "second_percent": 5, "third": "Nb", "third_percent": 20, "fourth": "Zr", "fourth_percent": 24}, "nominal_atomic_percent": {"La": 1.63, "Nb": 6.5, "O": 67.48, "Ti": 16.59, "Zr": 7.8}, "method": "The learned potential PET-MAD-S 1.6 cooled 6 melts of about 100 atoms (starting temperature 2900 to 3900 K) at 65 to 86 K/ps, with its pressure corrected to DFT's, to 45% of their starting temperature, and then to 300 K in a few ps. r²SCAN+rVV10 then relaxed each glass's atoms and volume at 0 K. Springs kept the hot anions from pairing. So fast a quench leaves more disorder than a real glass has, and the composition may really crystallise or unmix. VASP then calculated the cells in r²SCAN+rVV10 at one k-point, without spin. A cell counts as relaxed if no force is over 0.15 eV/Å. A learned potential proposes how the ions follow a strain or a field, and directions in which it slides are pinned. That can leave one cell's modulus a fifth too high. The moduli are Voigt's averages, an upper bound. Neighbours are counted within 1.32 times the cation's usual distance to its three nearest anions, and their means are over the cations. The mean bond length averages each kind of bond's median. The formation energy is from the elements' crystals and molecules, whose runs had their own cutoff and k-meshes, with no correction. The electrons' responses are plain r²SCAN's. The spectrum is of independent electrons on a finer mesh, with the empty bands raised by HSE06's shift. Tauc's line is fitted where α is 30,000 to 200,000 per cm, and no gap is given where it ends well below the cells' lowest transitions. The index is at 633 nm, from ε∞ in a finite field, with that spectrum's dispersion.", "check_against_measurements": {"summary": "Against measurements on dense films and bulk glasses of oxides and oxynitrides, this method's mean error, and its root-mean-square error in a change, were: density 1% low and 5% (45 cases); Young's modulus 18% low and 21% (29 cases); index 1% high and 3% (34 cases); dielectric constant κ 3% low and 37% (76 cases); Tauc gap 13% low and 23% (31 cases, and 1 with no value). Over amorphous materials of all sorts, they were 1% high and 2% for 50 bond lengths, and 1% high and 13% for 53 coordination numbers. No formation energy or thermal conductivity was compared.", "properties": {"density": {"bar": "met", "least_change_taken_as_resolved": "12%"}, "Young's modulus": {"bar": "missed, with an error in a change of 21% (23% among films), against a bar of 11% and 64% for predicting no change", "least_change_taken_as_resolved": "26%"}, "refractive index": {"bar": "missed, with an error in a change of 4.1% among films, against a bar of 3.5% and 19% for predicting no change", "least_change_taken_as_resolved": "7%"}, "dielectric constant κ": {"bar": "missed, with an error in a change of 37% (45% among films), against a bar of 15% and 90% for predicting no change", "least_change_taken_as_resolved": "57%"}, "Tauc gap": {"bar": "missed, with an error in a change of 23%, against a bar of 9% and 39% for predicting no change", "least_change_taken_as_resolved": "26%"}, "mean bond length": {"bar": "missed, with an error in a change of 2.7% among films, against a bar of 2% and 22% for predicting no change", "least_change_taken_as_resolved": "4%"}, "mean coordination number": {"bar": "missed, with an error in a change of 13% (15% among films), against a bar of 10% and 69% for predicting no change", "least_change_taken_as_resolved": "17%"}}}, "density_g_per_cm3": {"mean": 4.622, "standard_error": 0.036, "cells": 6}, "youngs_modulus_gpa": {"mean": 108.649, "standard_error": 3.371, "cells": 6}, "refractive_index": {"mean": 2.31, "standard_error": 0.014, "cells": 4}, "static_dielectric_constant": {"mean": 26.718, "standard_error": 0.962, "cells": 4}, "tauc_gap_ev": {"mean": 4.138, "standard_error": 0.036, "cells": 4}, "mean_coordination": {"mean": 6.031, "standard_error": 0.042, "cells": 6}, "mean_bond_length_angstrom": {"mean": 2.035, "standard_error": 0.003, "cells": 6}, "formation_energy_ev_per_atom": {"mean": -3.314, "standard_error": 0.01, "cells": 6}, "reuss_lower_bound_on_youngs_modulus_gpa": 92.535, "neighbours": {"La": {"O": {"number": 7.556, "median_distance_angstrom": 2.523}}, "Nb": {"O": {"number": 5.949, "median_distance_angstrom": 1.988}}, "O": {"La": {"number": 0.167, "median_distance_angstrom": 2.523}, "Nb": {"number": 0.57, "median_distance_angstrom": 1.988}, "Ti": {"number": 1.373, "median_distance_angstrom": 1.934}, "Zr": {"number": 0.794, "median_distance_angstrom": 2.139}}, "Ti": {"O": {"number": 5.59, "median_distance_angstrom": 1.934}}, "Zr": {"O": {"number": 6.729, "median_distance_angstrom": 2.139}}}, "spectrum": {"note": "Near and below the gap it includes the defect states that so fast a quench leaves.", "photon_energy_ev": [3.1, 3.6, 4.1, 4.6, 5.1, 5.6, 6.1, 6.6, 7.1], "epsilon_2": [0.0, 0.0, 0.033, 0.768, 3.121, 5.228, 6.089, 6.073, 5.892]}, "notes_on_the_results": {"remarks": ["HSE06's highest filled and lowest empty levels at Γ, which may be a defect's, lie 4.22, 4.19, 4.14, 4.11 eV apart in the cells. It puts the six levels on each side of the gap 1.16 eV further apart, on average, than r²SCAN does.", "Tauc's line is fitted to the cells' mean r²SCAN spectrum of independent electrons, raised by that much, where α is 30,000 to 200,000 cm⁻¹. α first reaches 10,000 cm⁻¹ at 4.30 eV and 100,000 cm⁻¹ at 4.75 eV.", "The cells' own indices are 2.279, 2.316, 2.300, 2.346, and those cells' mean density is 4.668 g/cm³."]}, "run_times": ["melt and quench on the learned potential PET-MAD-S 1.6 (with VASP's single points, to correct its pressure), 6 runs (98 to 102 atoms): 9,769 to 10,249 s each on 4 vCPUs (AMD EPYC).", "r²SCAN+rVV10 relaxation in VASP, 6 runs (98 to 102 atoms): 482 to 7,621 s each on 16 vCPUs (AMD EPYC, Intel Xeon).", "r²SCAN response to a field in VASP, 4 runs (98 to 102 atoms): 2,247 to 4,502 s each on 16 vCPUs (AMD EPYC, Intel Xeon).", "r²SCAN response to a field in VASP (again, by damped steps, as the Born charges had missed their sum rule), 2 runs (101 to 102 atoms): 3,663 to 4,985 s each on 16 vCPUs (AMD EPYC, Intel Xeon).", "r²SCAN+rVV10 force constants in VASP, 4 runs (98 to 102 atoms): 994 to 2,280 s each on 16 vCPUs (AMD EPYC).", "r²SCAN+rVV10 elastic constants in VASP, 6 runs (98 to 102 atoms): 1,366 to 1,941 s each on 16 vCPUs (AMD EPYC, Intel Xeon).", "HSE06 levels in VASP, 4 runs (98 to 102 atoms): 272 to 434 s each on 16 vCPUs (AMD EPYC, Intel Xeon).", "r²SCAN optical spectrum in VASP, 4 runs (98 to 102 atoms): 771 to 1,251 s each on 16 vCPUs (AMD EPYC, Intel Xeon)."]}